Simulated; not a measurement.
{"formula": "Pt3Sn2Sb", "space_group": "Cmcm", "property": "plasma frequency and Fermi velocity", "method": {"name": "r²SCAN", "program": "The DFT code and BoltzTraP2 26.3.1", "known_error": "In our tests on 28 metals, its plasma frequencies missed the measured ones by 13% in the median and were mostly too high, most of all in the magnets Fe and FeSn, at 1.7 and 2.6 times the measured."}, "notes": ["BoltzTraP2 interpolated the bands from 14336 irreducible k-points. The sums over the Fermi surface are at 300 K, without spin–orbit coupling. The plasma frequency is Drude's, unscreened. All electrons are taken to have one mean free path λ, which isn't calculated. Correlations that make electrons heavier are left out."], "structure": {"cell": {"a": 12.417, "b": 7.212, "c": 5.478}, "sites": [["Pt", "4a", 0, 0, 0], ["Pt", "8e", 0.3343, 0, 0], ["Sn", "8g", 0.1686, 0.166, 0.25], ["Sb", "4c", 0, 0.672, 0.25]], "relaxed_in": "r²SCAN", "starting_structure": "a calculated one from the Alexandria database"}, "values": {"plasma_frequency_eV": 5.58, "rms_fermi_velocity_1e5_m_per_s": 7.56, "resistivity_times_mean_free_path_1e-16_ohm_m2": 13.2, "lowest_plasma_frequency_eV": 5.11, "highest_plasma_frequency_eV": 5.86, "resistivity_times_mean_free_path_along_best_axis_1e-16_ohm_m2": 11.9, "resistivity_times_mean_free_path_along_worst_axis_1e-16_ohm_m2": 15.1}, "ground_state": {"method": "r²SCAN", "program": "dft", "energy_above_hull_meV_per_atom": 1, "magnetic_order": "none"}, "notes_on_the_results": {"notes": ["The plasma frequency is 5.86 eV along b, 5.73 along a and 5.11 along c, with a root mean square of 5.58. On their own k-mesh, these sums have 0.43 states per eV and atom at the Fermi level.", "The resistivity times λ is 11.9 × 10⁻¹⁶ Ω m² along b, 13.0 along a and 15.1 along c, with a harmonic mean of 13.2."]}, "run_times": {"this_property": ["r²SCAN single point with band energies, 33 runs (12 atoms, 192 k-points): from 11 s (bands at 60 k-points) to 55 s (bands at 1,103 k-points) on 16 vCPUs, summing to 21 min.", "BoltzTraP2, band interpolation and Boltzmann transport, 5 runs (12 atoms, 6 bands): from 9 s (60 irreducible k-points) to 56 s (2,496 irreducible k-points) on 4 vCPUs (AMD EPYC), summing to 1.8 min.", "BoltzTraP2, band interpolation and Boltzmann transport, 2 runs (12 atoms, 6 bands): 2.6 min (6,732 irreducible k-points) and 16 min (14,336 irreducible k-points) on 32 vCPUs.", "Together these used 16 vCPU-hours."]}}